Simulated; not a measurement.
{"formula": "CaIn2S4", "space_group": "Cccm", "property": "point defect", "of": {"defect": "In on Ca's site"}, "method": {"name": "DD-RSH-CAM supercell at one k-point, with the atoms held where r²SCAN left them after a search in PBEsol, and corrected for its size", "program": "VASP 6.6.1, with our DFT code for the band gap and the permittivities, and pydefect 0.10.1 for the correction"}, "notes": ["Charges from +1 to −1 were calculated, in a supercell of 56 atoms whose images lie 12.1 Å apart. There, at one mean-value k-point, away from Γ, VASP relaxed twelve defect structures with PBEsol, and then, with r²SCAN, the best at each charge that the defect held. A relaxation stops, often at its first step in the second functional, once it is predicted to gain under 4 meV more in the first or 8 meV in the second, and that gain is counted. One that runs out of steps may have up to 50 meV left. The size correction (after Kumagai and Oba) uses a static permittivity of 10.2 to 14.9 by axis.", "Only the nearest neighbours are listed, so longer bonds may be left out.", "The remaining notes are on the crystal's structure and ground state.", "The gap in r²SCAN is typically 20 to 30% too narrow, by our tests."], "caution": "Some of these results are doubtful; see the notes after them.", "values": {"host_band_gap_eV": 3.59, "stable_charges": [1, 0, -1], "transition_levels": [{"charges": "+1/0", "above_valence_band_eV": 1.87, "below_conduction_band_eV": 1.72}, {"charges": "0/-1", "above_valence_band_eV": 1.95, "below_conduction_band_eV": 1.64}]}, "structure": {"cell": {"a": 6.544, "b": 10.208, "c": 10.259}, "sites": [["Ca", "4a", 0, 0, 0.25], ["In", "8l", 0.0036, 0.2813, 0], ["S", "8k", 0.25, 0.25, 0.1818], ["S", "8l", 0.2117, 0.9292, 0]], "relaxed_in": "r²SCAN", "starting_structure": "a calculated one from the Open Quantum Materials Database"}, "ground_state": {"method": "r²SCAN", "program": "our DFT code", "energy_above_hull_meV_per_atom": 41, "magnetic_order": "none"}, "notes_on_the_results": {"notes": ["VASP then ran DD-RSH-CAM on three of the defect's structures and on the perfect cell, with the atoms held. Those are the states that were stable in r²SCAN or might become so, and the hybrid hasn't tested any other charge. The valence-band top is the perfect cell's highest level, moved by r²SCAN's step from its k-point to the true top, and the gap of 3.6 eV is DD-RSH-CAM's by our DFT code. DD-RSH-CAM's share of exact exchange falls from 100% at short range to 18% at long range, which is the inverse of the crystal's electronic permittivity, and is half way between at 0.4 Å.", "As the Fermi level rises through the gap, the defect's charge goes from +1 to 0, then −1. (+1/0) lies 1.87 eV above the valence-band top and 1.72 eV below the conduction-band bottom. (0/−1) lies 1.95 eV above the valence-band top and 1.64 eV below the conduction-band bottom.", "Counting from the valence-band top, the study from r²SCAN's energies, in HSE06's gap of 3.1 eV, has (+1/0) at 1.49 eV; (0/−1) at 1.68 eV. That puts (+1/0) 1.61 eV and (0/−1) 1.43 eV below HSE06's conduction-band bottom.", "At a charge of +1, it has 4 S at 2.58 Å, where Ca had 8 S at 3.00 to 3.11 Å (of which 4 S are now 3.71 to 3.95 Å away), and lies 1.2 Å off the site. At a charge of 0, with one unpaired electron and 54% of the atoms' spin on one In, it has 8 S at 3.00 to 3.13 Å, where Ca had 8 S at 3.00 to 3.11 Å. At a charge of −1, it has 8 S at 3.13 to 3.24 Å and 4 In at 3.80 Å, where Ca had 8 S at 3.00 to 3.11 Å and 4 In at 3.85 Å.", "The charge 0 is stable by only 0.04 eV, which is within this method's error, so it may not be stable at all."], "on_the_method": {"known_error": "This sort of defect wasn't checked systematically, but donors' levels deeper than 0.1 eV were 0.4 eV from measured ones on average, and anion vacancies' 0.2 eV."}}, "run_times": {"this_property": ["Our DFT code, r²SCAN DFPT permittivity and Born charges with their ground state (14 atoms, 48 k-points, further k-points of its own for the field's response): 19 s on 16 vCPUs (AMD EPYC).", "Our DFT code, RPA@r²SCAN dielectric matrix at one q-point with its ground state (14 atoms, 3 k-points, 1,429 empty bands, 150 eV screening cutoff): 50 s on 16 vCPUs (Intel Xeon).", "Our DFT code, DD-RSH-CAM single point (14 atoms, 32 k-points): 80 s on 16 vCPUs (Intel Xeon).", "Our DFT code, DD-RSH-CAM's screened stand-in single point with band energies (14 atoms, 32 k-points, bands at 4 k-points): 1.7 min on 16 vCPUs (Intel Xeon).", "Our DFT code, r²SCAN single point (14 atoms, 32 k-points): 16 s on 4 vCPUs (Intel Xeon).", "Our DFT code, HSE06 single point with band energies (14 atoms, 32 k-points, bands at 4 k-points): 4.3 min on 16 vCPUs (Intel Xeon).", "Our DFT code, r²SCAN single point with band energies (14 atoms, 75 k-points, bands at 4 k-points): 28 s on 4 vCPUs (Intel Xeon).", "Our DFT code, r²SCAN DFPT Γ-point phonons, permittivity and Born charges with their ground state (14 atoms, 48 k-points, further k-points of its own for the field's response): 32 s on 16 vCPUs (AMD EPYC).", "pydefect, finite-size charge corrections, 12 runs: 2 to 3 s each on 4 vCPUs, summing to 28 s.", "Its runs, timed or not, include those on the perfect crystal, and the semilocal search for the defect's structures."]}}